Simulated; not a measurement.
{"formula": "K2Te", "space_group": "Fm-3m", "property": "an insulator's quasiparticle gap, with spin–orbit coupling", "method": {"name": "G₀W₀ with spin–orbit coupling, starting from the crystal as relaxed in r²SCAN+rVV10", "program": "dft", "run_in": "G₀W₀ with spin–orbit coupling", "as_run": ["G₀W₀ from r²SCAN, by the DFT code, on the structure that r²SCAN+rVV10 relaxed in the DFT code, with the screening's full dependence on frequency and without phonons. Each band edge is then moved as spin–orbit coupling moves it in r²SCAN."], "by_quantity": ["band gap, least direct gap: G₀W₀ from r²SCAN, plus r²SCAN's shift by spin–orbit coupling"], "in_general": "One step of many-body perturbation theory corrects the band edges, usually r²SCAN's. With elements beyond Ni, each then moves as spin–orbit coupling moves it in r²SCAN. Excitons and phonons are left out. On 23 heavy-atom crystals it missed measured gaps by 0.2 eV on average and 0.9 at worst, mostly too wide. Beyond those, CsF's was 0.8 too narrow. Copper's filled d levels make gaps about 1 eV too narrow, probably partly because our basis is incomplete. The DFT code calculates the quasiparticle levels, and r²SCAN's with and without the coupling. Our own scripts extrapolate the first in plane waves and k-points, interpolate them onto the crystal's denser bands, and add the coupling's effect.", "caveats": ["No parameter was fitted to measurement, but r²SCAN is G₀W₀'s usual start here because it came nearest to measured gaps in tests, which may have included this crystal."]}, "notes": ["G₀W₀ from r²SCAN, by the DFT code, on the structure that r²SCAN+rVV10 relaxed in the DFT code, with the screening's full dependence on frequency and without phonons. Each band edge is then moved as spin–orbit coupling moves it in r²SCAN."], "values": {"band_gap_by_G₀W₀_plus_r²SCAN's_shift_by_spin–orbit_coupling_in_eV": 3.83, "least_direct_gap_by_G₀W₀_plus_r²SCAN's_shift_by_spin–orbit_coupling_in_eV": 3.87, "excess_of_the_least_direct_gap_over_the_band_gap_by_G₀W₀_plus_r²SCAN's_shift_by_spin–orbit_coupling_in_eV": 0.04}, "structure": {"cell": {"a": 8.12}, "sites": [["K", "8c", 0.25, 0.25, 0.25], ["Te", "4a", 0, 0, 0]], "relaxed_in": "r²SCAN+rVV10", "starting_structure": "a measured one from the Crystallography Open Database"}, "notes_on_the_results": {"notes": ["Band gap in G₀W₀, with spin–orbit coupling: 3.83 eV, indirect, from L to Γ. The least direct gap is 3.87 eV, at Γ. Other k-points, in another valley or along a flat band, lie so near an edge in energy that whether the gap is direct is too close to tell. Taken at face value, the valence band is 0.04 eV lower at Γ than at L. Without the coupling the band gap is 4.03 eV. The steps and the error that follow are of that gap.", "In r²SCAN without rVV10, G₀W₀'s two edge states lie 2.65 eV apart. With bare exact exchange in place of r²SCAN's exchange and correlation they would lie 7.9 eV apart, so screening takes back 3.9 eV. The quasiparticles' weights Z are 0.77 at the top and 0.83 at the bottom.", "Convergence: 64 k-points, with the screening and the empty bands cut off at 100 eV, give an unconverged 3.87 eV. Extrapolating the mesh, from 16 and 64 points, changes that by +0.01 eV. Extrapolating the basis, by runs with harder PAW files and cutoffs of up to 400 eV on a coarser mesh, and by a remainder that is fitted to higher cutoffs in small cells, changes it by +0.15 eV. The numerical error is about ±0.06 eV, mostly from the basis."], "on_the_method": {"caveats": ["The numerical error is about ±0.06 eV, mostly from the basis."], "uncertainty_of_the_calculation": {"band gap": "0.06 eV"}}}, "run_times": {"this_calculation": ["G₀W₀@r²SCAN quasiparticle energies with their ground state, 5 runs (3 atoms): from 5 s (16 k-points, 321 bands, 100 eV screening cutoff) to 17 s (4 k-points, 1,291 bands, 260 eV screening cutoff) on 4 vCPUs (AMD EPYC), summing to 44 s.", "G₀W₀@r²SCAN quasiparticle energies with their ground state (3 atoms, 4 k-points, 2,448 bands, 400 eV screening cutoff): 13 s on 16 vCPUs (AMD EPYC).", "r²SCAN+rVV10 single point with band energies (3 atoms, 4×4×4 k-mesh, bands at 4 k-points): 4 s on 4 vCPUs (AMD EPYC).", "r²SCAN single point, 2 runs (3 atoms): 4 s (4×4×4 k-mesh) and 4 s (7×7×7 k-mesh) on 4 vCPUs (AMD EPYC).", "r²SCAN single point with band energies, 2 runs (3 atoms, 4×4×4 k-mesh): 3 s (bands at 12 k-points) and 4 s (bands at 33 k-points) on 4 vCPUs (AMD EPYC).", "r²SCAN+SOC single point with band energies (3 atoms, 4×4×4 k-mesh, with a search for the band edges over many further k-points): 6 s on 16 vCPUs (Intel Xeon).", "Together these used 9.3 vCPU-minutes."]}}